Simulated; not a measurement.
{"formula": "HoCu2Ge2", "space_group": "I4/mmm", "property": "orbital make-up of the electronic states", "method": {"name": "r²SCAN, with Löwdin's projections of the states", "program": "our DFT code", "known_error": "In our tests on 61 crystals, our DFT code and VASP agreed within 0.05 eV on a centre and 1 point on a share nine times in ten, but another choice of orbitals often changes a share by 10 to 60% of itself, and typically moves a centre by 0.1 eV, or by 0.3 for an early metal's d and 0.7 for a metal's p."}, "notes": ["Our DFT code projects the states on free atoms' orbitals, made orthogonal by Löwdin's method, and our own script averages over energy, so counts and shares are approximate.", "A shell's centre is the mean energy of the middle 80% of its filled states, over all its element's atoms, and its marks are the means around their 10% and 90% points. Its count includes its share of the bonds, so a formally empty shell has one too.", "Energies are from the Fermi level, and states are counted down to −12 eV, or −17 for Ho 5d, Ge 4s and Ge 4p. A shell may have gaps between its marks, so its centre is a mean and needn't be a level. Weight in a distant band can pull a mark far out, and the centre too.", "Densities of states are of both spins, and are converged to about 5%, except beside narrow peaks and in dips. Those at the Fermi level are averaged over about 0.1 eV, so beside a steep edge they take in its tail.", "The rest of the states lies in shells that aren't named, such as most elements' outer s, or in no orbital, as between the atoms. Most metals' empty p shells aren't projected on, so their neighbours' counts and shares take in part of that weight.", "The d shell of Ho is wide enough to take in part of the neighbours' states, so its weight in the filled states and at the Fermi level can be too high.", "The remaining notes are on the crystal's structure and ground state.", "Ho is calculated as trivalent, with its 4f electrons held in the core, so their moment and levels are left out. Its PAW file is pslibrary's, regenerated with an added f projector that was set by agreement with VASP."], "structure": {"cell": {"a": 4.007, "c": 10.257}, "sites": [["Ho", "2a", 0, 0, 0], ["Cu", "4d", 0, 0.5, 0.25], ["Ge", "4e", 0, 0, 0.3813]], "relaxed_in": "r²SCAN", "starting_structure": "a calculated one from the Materials Project"}, "values": {"filled_shells": {"Ho 5d": {"electrons_per_atom": 2.2, "centre_eV": -3.02, "lower_mark_eV": -8.8, "upper_mark_eV": -0.6}, "Cu 3d": {"electrons_per_atom": 9.7, "centre_eV": -3.69, "lower_mark_eV": -4.7, "upper_mark_eV": -2.4}, "Ge 4s": {"electrons_per_atom": 1.4, "centre_eV": -9.52, "lower_mark_eV": -11.4, "upper_mark_eV": -3.7}, "Ge 4p": {"electrons_per_atom": 3.3, "centre_eV": -3.7, "lower_mark_eV": -6.9, "upper_mark_eV": -1.1}}, "states_at_the_fermi_level_per_eV_per_atom": 0.21, "mean_states_per_eV_per_atom_in_ranges_from_the_fermi_level": {"−1.5 to 0 eV": 0.36, "−0.3 to 0 eV": 0.25, "0 to 0.3 eV": 0.18, "0 to 1.5 eV": 0.27}, "shares_at_the_fermi_level_percent": {"Ge 4p": 39, "Ho 5d": 35, "Cu 3d": 15, "Ge 4s": 3, "the rest": 8}, "states_at_the_fermi_level_per_eV_per_atom_of_its_element": {"Ho 5d": 0.36, "Cu 3d": 0.077, "Ge 4s": 0.016, "Ge 4p": 0.2}}, "ground_state": {"method": "r²SCAN", "program": "our DFT code", "energy_above_hull_meV_per_atom": 0, "magnetic_order_without_4f_moments": "none"}, "notes_on_the_results": {"notes": ["Within 1.5 eV of the Fermi level the density of states, per eV and atom and averaged over about 0.1 eV, is highest (0.61) at −1.45 eV. Within 1.5 eV of the Fermi level it is lowest (0.16) at +0.40 eV."]}, "run_times": {"this_property": ["Our DFT code, r²SCAN single point with density of states (5 atoms, 10×10×10 k-mesh, 18×18×18 k-mesh for the density of states): 38 s on 4 vCPUs (AMD EPYC)."]}}